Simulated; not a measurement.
{"formula": "Li2NpN2", "space_group": "P-3m1", "property": "altermagnetism and spin splitting", "method": {"name": "r²SCAN", "program": "dft", "known_error": "Its classing of a given order agreed with a second analysis for all 137 antiferromagnets in our tests, so it is as sure as the calculated order and structure."}, "notes": ["These values belong to the calculated collinear order, which may well not be the real one, and another order would have others.", "The values leave out spin–orbit coupling.", "The remaining notes are on the crystal's structure and ground state.", "A partly filled 5f shell has several states in r²SCAN, and a calculation can end in one that is up to 0.1 eV per atom above the lowest, with another gap and another ranking of the magnetic orders.", "The moments on neptunium are the spins alone, without the orbital moment, which opposes the spin and is usually as large or larger. The real moments on neptunium, and their order, may be quite different, or they may vanish.", "r²SCAN puts the filled 5f levels of neptunium too high and the empty ones too low, so the real gap may be much wider than r²SCAN's.", "With spin–orbit coupling a gap in r²SCAN is usually too narrow, so it needn't be nearer the real one than the gap without.", "r²SCAN can choose the wrong magnetic order, or give one to a crystal that really has none."], "caution": "The crystal's structure or ground state is in some doubt; see the notes after the results.", "values": {"is_altermagnet": false, "largest_spin_moment_within_a_sphere_μB": 2.7}, "structure": {"cell": {"a": 3.5, "c": 5.503}, "sites": [["Li", "2d", "1/3", "2/3", 0.3944], ["Np", "1a", 0, 0, 0], ["N", "2d", "1/3", "2/3", 0.772]], "relaxed_in": "r²SCAN", "starting_structure": "a calculated one, made by putting other elements into a structure from the Materials Project or the Crystallography Open Database and relaxing it with the learned potential PET-OMat"}, "ground_state": {"method": "r²SCAN", "program": "dft", "energy_above_hull_meV_per_atom": 0, "magnetic_order": "antiferromagnetic", "kind_of_order_is_decided_in_this_method": false}, "notes_on_the_results": {"notes": ["In the calculated order, spins are parallel out to 3.50 Å, and opposed in all of the Np–Np pairs at 5.50 Å and in none at 6.06 Å. The real crystal's pattern can be another.", "It isn't an altermagnet, since a translation takes one spin's atoms to the other's, which makes the two spins' bands the same at every k-point. None of the orders that were searched is one.", "The remaining notes are on the crystal's structure and ground state.", "The magnetic order is undecided, since the lowest states are too close to rank with confidence.", "The gap depends on the order: in r²SCAN and on the same k-points, another state, with a net moment of 3.0 μB per formula unit, has a gap that is 0.25 eV narrower."]}}